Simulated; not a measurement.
{"what": "Modifying a surface, as before an etch: added F, on bare Au(111)", "coverage": "9 F atoms in the cell, which is 10.3 per nm², or 3/4 for each (1×1) cell of the unreconstructed face", "series": "The coverage changes, through 1, 3, 4, 6, 9, 12, 18 and 24 in the cell.", "method": "Plane-wave PAW DFT in our DFT code, with a smooth cutoff centred on 570 eV, a shifted 4×4 mesh, a dipole correction, and Gaussian smearing of 0.2 eV, extrapolated to zero. Slabs and gases were relaxed in r²SCAN+rVV10. RPBE and rev-vdW-DF2 are single points on the r²SCAN+rVV10 structures and lattice, and of those only rev-vdW-DF2 has dispersion. The cell keeps the untreated lattice, so a modified layer can be strained. Energies have no zero-point, thermal or spin–orbit terms, and none is a barrier. Each slab's energy had a search for lower electronic states, spin-polarised ones included. Each gas is the lowest of a few shapes, in each functional's own lowest spin, which needn't be the measured ground state.", "starting_surface": "Au₆₀, over 87.4 Å². The slab was cut from the bulk crystal, with 5 atomic layers. The lowest 2 are held at the bulk's places. It lacks any reconstruction that needs a larger cell or another number of atoms, which the real clean face can have.", "search": "Basin hopping with short anneals, on the learned potentials PET-MAD-XS and PET-MAD-S (1.6), which have no spin, tried 8,407 structures, with the added atoms on the surface, in its bonds and beneath it. From the lowest, 200 more were tried on another learned potential. The lowest structures on like materials, at a neighbouring coverage (after a further search) and with other added elements were also tried here, first on a learned potential. The surface's own atoms could move, but none was added or lost. A structure didn't count if a molecule had come off, if two like added atoms had bonded, if one lay among the held atoms, or if it stood over 6 Å above the starting top. DFT calculated 20 of them and relaxed 20, with PET-MAD-S choosing the optimiser's steps. DFT ranked them without spin, apart from the few that had a search for lower states. The lowest in this cell needn't be the real surface's form, nor one that it can reach.", "known_errors": "This kind's check against measurements passed for structures, and missed for energies and levels. In r²SCAN+rVV10, 25 bond lengths of adatoms on metals, Si and Ge were off by a mean 1.3% (0.03 Å), and the commonest site was right in all 30 layers, though for I on Ni(100) the lowest structure was a rebuilt one, and not the measured overlayer. It overbound H, O, Cl and I on metals by a mean 12% of the bond to the free atom (0.41 eV in 14 cases, against a mark of 8%), and by 28% in the four with a halogen. On those 14, rev-vdW-DF2 erred by 12% and RPBE by 5%. They take the lowest calculated coverage, which can be below the measured one. In r²SCAN+rVV10, eight changes of a work function, ionisation energy or electron affinity were off by a mean 38% (0.51 eV, against a mark of 25%), and 11 of 12 measured signs were right. The largest error was 87% (2.6 eV), for O on diamond, where the search found a rebuilt layer that the real surface needn't have. Against nine measured enthalpies of reactions among main-group gases, the bare electronic energies were off by a mean 2% (0.16 eV) in r²SCAN+rVV10, 8% in RPBE, 5% in rev-vdW-DF2 and 2% in HSE06. Against four of tungsten's fluorides, which also lack spin–orbit coupling, r²SCAN+rVV10 overbound by a mean 7% (0.9 eV). Removal energies haven't been checked against measurements, and aren't etch rates. They can jump by several eV between coverages, with how well the hole heals. Of about 1,600 whose remaining atoms another calculation also reached, a fifth were over 10% lower with the rest in its lowest known form. RPBE's removal energies can be far below the others'. In one test each on Si, TiN and HfO₂, relaxing the slabs in RPBE at its own volume raised them by 1, 5 and 19% (up to 0.65 eV), which closed under a fifth of that difference. A second search, twice as hard and from another seed, ended over 0.05 eV a cell above or below the first in 3 of 78 plain overlayers, and in 33 of 76 rebuilt layers. Those 33 differed by a median 3% of the mean reaction energy (0.04 eV), and four by over 10%. On the same structures and one k-point, VASP differed from our DFT code by a mean 0.7% in both 173 reaction energies (0.01 eV) and 100 removal energies (0.03 eV). Lower structures can still have been missed. A rebuilt layer's shift of levels depends on the structure that its search ended in, which all the methods share. In 76 such layers a second search moved it by a mean 22% (0.24 eV) in r²SCAN+rVV10, and by up to 2 eV, with a change of sign. It moved 78 plain overlayers' shifts by a mean 4%, and seven of those by 0.05 to 0.5 eV.", "lowest_structure_in_r²SCAN+rVV10": "Back bonds broken in the cell: 11. Added atoms that lie beneath a neighbour: 0. Atoms other than H, N, O, S and halogens that lie over 1.2 Å from the starting places that they best match: 2 Au (up to 2.4 Å; 2 lifted by over 1.5 Å, and at most 2.1).", "reaction_energies_eV (negative is downhill)": [{"reaction": "1/2 F₂(g) → F(surface)", "mean_from_the_starting_surface": {"r²SCAN+rVV10": -1.82, "RPBE": -1.33, "rev-vdW-DF2": -1.6}, "methods_on_its_sign": "they agree", "mean_from_6_to_9_in_the_cell": {"r²SCAN+rVV10": -1.73, "RPBE": -1.25, "rev-vdW-DF2": -1.5}}, {"reaction": "F(g) → F(surface)", "mean_from_the_starting_surface": {"r²SCAN+rVV10": -2.68, "RPBE": -2.31, "rev-vdW-DF2": -2.78}, "methods_on_its_sign": "they agree"}, {"reaction": "HF(g) → F(surface) + 1/2 H₂(g)", "mean_from_the_starting_surface": {"r²SCAN+rVV10": 0.99, "RPBE": 1.37, "rev-vdW-DF2": 1.11}, "methods_on_its_sign": "they agree"}], "taking_off_an_atom": {"about": "The energy to take one atom of the surface into the gas, alone or with ligands from within 5 Å. PET-MAD-S ranked up to 12 unlike atoms that have enough within that reach, mostly with only their own and the nearest others, and DFT relaxed what the easiest of those left behind. That had no further search, so each value is an upper bound on its reaction's energy in this cell. A lone atom was taken from a modified site. Bonds and moves are net changes, since a like atom can drop into the hole. Only these products were tried.", "from_this_surface": [{"leaves_as": "AuF₃(g)", "its_unpaired_electrons_in_r²SCAN+rVV10": 0, "energy_eV": {"r²SCAN+rVV10": 3.4, "RPBE": 1.37, "rev-vdW-DF2": 2.72}, "methods_on_the_sign": "they agree", "bonds_cut": {"Au–Au": 1, "Au–F": 5}, "net_bonds_gained_by_the_rest": {"Au–Au": 1, "Au–F": 1}, "its_ligands": "It had 2 of its 3 ligands, but by the net change it left 1 of those behind, and took 2 from other atoms.", "atoms_tried": 11, "largest_move_of_the_rest_Å": 1.52}, {"leaves_as": "AuF(g)", "its_unpaired_electrons_in_r²SCAN+rVV10": 0, "energy_eV": {"r²SCAN+rVV10": 3.2, "RPBE": 1.74, "rev-vdW-DF2": 2.71}, "methods_on_the_sign": "they agree", "bonds_cut": {"Au–Au": 1, "Au–F": 2}, "net_bonds_gained_by_the_rest": {"Au–F": 1}, "its_ligands": "It had 1 of its 1 ligand already.", "atoms_tried": 12, "largest_move_of_the_rest_Å": 1.44}], "from_the_starting_surface": [{"leaves_as": "Au(g)", "its_unpaired_electrons_in_r²SCAN+rVV10": 1, "energy_eV": {"r²SCAN+rVV10": 4.62, "RPBE": 3.02, "rev-vdW-DF2": 4.09}, "methods_on_the_sign": "they agree", "bonds_cut": {"Au–Au": 9}, "atoms_tried": 1, "largest_move_of_the_rest_Å": 0.1}]}, "the_modified_layer": {"about": "All in r²SCAN+rVV10, as means over each group. For the surface's own atoms, two numbers are the values before and after the modification. Bonds are judged by distance. A back bond joins two of the starting surface's atoms, other than H and terminal groups, and counts as broken once it's 25% longer or another atom has gone into it. ICOHP (more negative for a stronger covalent bond, and not a bond energy) and the bond order ICOBI come from our DFT code's own, still provisional projection, and compare only between bonds of the same elements. Bader's charges are left out where their basins are in doubt. Löwdin's depend on the projection, and show only trends.", "added_atoms": [{"atoms": "5 F, bonded to 2 Au", "height_over_those_Å": 1.16, "Bader_charge_e": -0.6, "Löwdin_charge_e": -0.58, "F–Au": {"length_Å": 2.194, "range_Å": [1.94, 2.38], "ICOHP_eV": -1.56, "ICOBI": 0.21}}, {"atoms": "3 F, bonded to 1 Au", "height_over_those_Å": -0.02, "Bader_charge_e": -0.56, "Löwdin_charge_e": -0.53, "F–Au": {"length_Å": 1.935, "ICOHP_eV": -3.29, "ICOBI": 0.44}}, {"atoms": "1 F, bonded to 3 Au", "height_over_those_Å": 1.39, "Bader_charge_e": -0.62, "Löwdin_charge_e": -0.61, "F–Au": {"length_Å": 2.311, "range_Å": [2.24, 2.43], "ICOHP_eV": -0.89, "ICOBI": 0.13}}], "lowest_and_highest_added_atom_over_the_starting_top_Å": [-0.23, 2.24], "mean_distance_to_the_nearest_like_added_atom_Å": {"F": 2.78}, "the_surface's_atoms": [{"atoms": "10 Au, bonded to 1 F of the added atoms", "rise_Å": -0.08, "Bader_charge_e": [-0.03, 0.25], "change_of_Löwdin_charge_e": 0.24, "back_bonds_an_atom": {"before": 9.3, "kept": 8.7, "broken": 0.6}, "kept_back_bonds": {"to": "Au", "length_Å": [2.906, 2.927], "ICOHP_eV": [-0.67, -0.66], "ICOBI": [0.105, 0.109]}}, {"atoms": "1 lifted Au, bonded to 2 F of the added atoms", "rise_Å": 2.02, "Bader_charge_e": [-0.04, 0.73], "change_of_Löwdin_charge_e": 0.61, "back_bonds_an_atom": {"before": 9.0, "kept": 3.0, "broken": 6.0}, "kept_back_bonds": {"to": "Au", "length_Å": [2.9, 3.096], "ICOHP_eV": [-0.74, -0.43], "ICOBI": [0.121, 0.087]}}, {"atoms": "1 lifted Au, bonded to 4 F of the added atoms", "rise_Å": 2.13, "Bader_charge_e": [-0.04, 1.5], "change_of_Löwdin_charge_e": 1.4, "back_bonds_an_atom": {"before": 9.0, "kept": 3.0, "broken": 6.0}, "kept_back_bonds": {"to": "Au", "length_Å": [2.899, 3.509], "ICOHP_eV": [-0.74, -0.06], "ICOBI": [0.121, 0.01]}}], "broken_back_bonds_in_the_cell": 11}, "levels_eV": {"work_function_before_and_after": {"r²SCAN+rVV10": [5.27, 6.79], "RPBE": [4.99, 6.45], "rev-vdW-DF2": [5.44, 6.85]}, "its_change": {"r²SCAN+rVV10": 1.51, "RPBE": 1.46, "rev-vdW-DF2": 1.41}}, "other_structures": {"others_that_r²SCAN+rVV10_relaxed_to_within_0.01_to_0.2_eV_a_cell": 8, "some_with_other_sites_or_bonds (which needn't be the next lowest)": [{"r²SCAN+rVV10_energy_above_this_one_eV_a_cell": 0.08, "added_atoms": "4 F bonded to 1 Au; 3 F bonded to 2 Au; 2 F bonded to 3 Au. Broken bonds of the surface's own: 11."}, {"r²SCAN+rVV10_energy_above_this_one_eV_a_cell": 1.65, "added_atoms": "9 F bonded to 3 Au, in an fcc hollow. Broken bonds of the surface's own: 0."}]}, "structure": {"about": "Relaxed in r²SCAN+rVV10, in Cartesian Å, and without its 36 deepest atoms.", "cell": [[10.044, 0.0, 0.0], [-5.022, 8.698, 0.0], [0.0, 0.0, 29.0]], "added": ["F -3.76 7.96 13.72", "F 9.01 0.71 13.61", "F 4.83 5.63 13.60", "F 6.69 3.36 13.55", "F -1.23 6.68 13.55", "F 2.51 7.13 13.43", "F 5.18 0.36 12.81", "F 2.45 4.37 12.81", "F 5.61 6.75 11.25"], "others": ["Au 4.40 7.51 13.60", "Au -2.31 5.04 13.50", "Au 1.54 2.82 11.47", "Au 1.76 0.07 11.47", "Au 4.08 1.69 11.43", "Au 4.43 4.49 11.42", "Au -0.84 1.46 11.37", "Au 1.61 5.91 11.36", "Au -0.84 4.35 11.36", "Au 6.86 0.01 11.35", "Au -0.92 7.22 11.35", "Au 6.70 2.86 11.33", "Au 3.36 2.97 9.14", "Au 3.36 5.82 9.13", "Au 3.37 8.63 9.11", "Au 0.87 1.43 9.11", "Au 3.34 0.01 9.10", "Au -1.73 5.81 9.09", "Au 5.88 4.38 9.09", "Au 0.82 4.36 9.08", "Au 0.81 7.24 9.08", "Au 5.86 1.45 9.07", "Au 8.38 2.86 9.03", "Au 5.86 7.23 9.00"]}, "run_times": ["r²SCAN+rVV10 relaxation of the starting surface in our DFT code, with other functionals' single points (60 atoms): 2,122 s on 16 vCPUs (Intel Xeon).", "r²SCAN+rVV10 relaxations of a gas in our DFT code, with other functionals' single points, 7 runs (1 to 4 atoms): 29 to 3,376 s each on 8 vCPUs (AMD EPYC, AMD EPYC 9755).", "relaxations with the treatment undone, on the learned potential PET-MAD-S (1.6): 23 s on 32 vCPUs (AMD EPYC).", "r²SCAN+rVV10 relaxations of the surfaces that products leave behind, in our DFT code, with other functionals' single points, 2 runs (59 to 67 atoms): 1,053 to 2,600 s each on 32 vCPUs (AMD EPYC).", "basin hopping on the learned potentials PET-MAD-XS and PET-MAD-S (1.6), 3 runs (69 atoms): 1,021 to 1,194 s each on 16 vCPUs (AMD EPYC, Intel Xeon).", "random changes to structures, with no calculation: 5 s on 4 vCPUs (AMD EPYC).", "relaxations with a learned potential, and not DFT, 3 runs (69 atoms): 1 to 18 s each on one shared H100.", "r²SCAN+rVV10 relaxations of a coverage's candidates in our DFT code, with other functionals' single points (69 atoms): 11,399 s on 32 vCPUs (Intel Xeon)."]}